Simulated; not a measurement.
{"formula": "La2FeC2", "space_group": "C2/m", "property": "plasma frequency and Fermi velocity", "method": {"name": "r²SCAN", "program": "The DFT code and BoltzTraP2 26.3.1", "known_error": "In our tests on 28 metals, its plasma frequencies missed the measured ones by 13% in the median and were mostly too high, most of all in the magnets Fe and FeSn, at 1.7 and 2.6 times the measured."}, "notes": ["BoltzTraP2 interpolated the bands from 3384 irreducible k-points. The sums over the Fermi surface are at 300 K, without spin–orbit coupling. The plasma frequency is Drude's, unscreened. All electrons are taken to have one mean free path λ, which isn't calculated. Correlations that make electrons heavier are left out.", "These are the figures of the magnetic order that is given, and can change much with that order.", "The remaining notes are on the crystal's structure and ground state.", "r²SCAN puts the magnetic metals Cr, Fe and Co too low in energy beside many of their compounds, so one that has been made can seem unstable, most of all where that element is among its competing phases.", "r²SCAN can give a metal moments that are too large, or that the real one lacks, and can choose the wrong order."], "values": {"plasma_frequency_eV": 1.68, "rms_fermi_velocity_1e5_m_per_s": 2.35, "resistivity_times_mean_free_path_1e-16_ohm_m2": 45.0, "lowest_plasma_frequency_eV": 1.16, "highest_plasma_frequency_eV": 2.31, "resistivity_times_mean_free_path_along_best_axis_1e-16_ohm_m2": 25.3, "resistivity_times_mean_free_path_along_worst_axis_1e-16_ohm_m2": 76.1}, "structure": {"cell": {"a": 11.369, "b": 5.478, "c": 7.026, "beta": 123.56}, "sites": [["La", "4i", 0.0472, 0, 0.2918], ["La", "4i", 0.3105, 0, 0.879], ["Fe", "4i", 0.3716, 0, 0.3692], ["C", "4i", 0.1843, 0, 0.1081], ["C", "4i", 0.4896, 0, 0.6951]], "relaxed_in": "r²SCAN", "starting_structure": "a calculated one from the Alexandria database"}, "ground_state": {"method": "r²SCAN", "program": "dft", "energy_above_hull_meV_per_atom": 64, "magnetic_order": "antiferromagnetic"}, "notes_on_the_results": {"notes": ["The plasma frequency is 2.31 eV at 7° from the normal to the bc plane, 1.33 along b and 1.16 at 7° from c, with a root mean square of 1.68. On their own k-mesh, these sums have 0.36 states per eV and atom at the Fermi level.", "The resistivity times λ is 25.3 × 10⁻¹⁶ Ω m² at 6° from the normal to the bc plane, 71.1 along b and 76.1 at 6° from c, with a harmonic mean of 45.0."]}, "run_times": {"this_property": ["r²SCAN single point with band energies, 17 runs (20 atoms, 288 k-points, spin-polarised): from 58 s (bands at 66 k-points) to 3.9 min (bands at 483 k-points) on 16 vCPUs (Intel Xeon), summing to 45 min.", "BoltzTraP2, band interpolation and Boltzmann transport, 4 runs (20 atoms, 12 bands): from 3 s (66 irreducible k-points) to 9 s (1,177 irreducible k-points) on 4 vCPUs (AMD EPYC), summing to 19 s.", "BoltzTraP2, band interpolation and Boltzmann transport (20 atoms, 12 bands, 3,384 irreducible k-points): 28 s on 32 vCPUs (Intel Xeon).", "Together these used 12 vCPU-hours."]}}